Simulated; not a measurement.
{"formula": "Cs4Na3CeF12", "space_group": "Im-3m", "property": "relaxed structure and formation energy", "method": {"name": "r²SCAN", "program": "dft", "known_error": "On oxides and halides in our tests, it missed measured formation enthalpies by 0.07 eV per atom and volumes by 1% on average. Its competing phases and elements may have used any of our builds. Put on one zero, their energies agreed within 0.13 meV per atom in nine of ten, but about one magnetic run in fifty ended in another state."}, "notes": ["A learned potential took the relaxation's first steps, and DFT finished it. No distortion of lower symmetry was looked for, except any that an order of spins or orbitals brings, so the crystal may be unstable against one.", "The hull is built from a list of measured and predicted phases of these elements, in the same method. Most of those were relaxed by a learned potential and then loosely by DFT, which in a few left the potential's cell as it was.", "The states at the Fermi level are averaged over about 0.1 eV.", "A label such as F1 counts that element's sites, in the structure's order.", "The formation energy is relative to bcc Cs, bcc Na, fcc Ce and F₂ molecules.", "Our list of phases has no other structure of this formula, so none was compared.", "r²SCAN leaves the 4f electron of trivalent Ce at the Fermi level, which can make an insulator a metal. A partly filled 4f shell has several states in r²SCAN, and a calculation can end in one that is up to 0.1 eV per atom above the lowest.", "Without a U, r²SCAN can turn an insulating oxide or halide with moments into a metal.", "r²SCAN can give a metal moments that are too large, or that the real one lacks, and can choose the wrong order."], "caution": "Some of these results are doubtful; see the notes after them.", "structure": {"cell": {"a": 9.071}, "sites": [["Cs", "8c", 0.25, 0.25, 0.25], ["Na", "6b", 0, 0.5, 0.5], ["Ce", "2a", 0, 0, 0], ["F", "12d", 0.25, 0, 0.5], ["F", "12e", 0.2373, 0, 0]], "relaxed_in": "r²SCAN", "before_relaxation": {"source": "a calculated one from the Alexandria database", "space_group": "Im-3m", "cell": {"a": 9.256}, "sites": [["Cs", "8c", 0.25, 0.25, 0.25], ["Na", "6b", 0, 0.5, 0.5], ["Ce", "2a", 0, 0, 0], ["F", "12d", 0.25, 0, 0.5], ["F", "12e", 0.2341, 0, 0]]}}, "values": {"formation_energy_eV_per_atom": -3.055, "energy_above_hull_meV_per_atom": 61, "cohesive_energy_eV_per_atom": 4.08, "band_gap_eV": 0.0, "states_at_fermi_level_per_eV_per_atom": 0.6, "unenhanced_sommerfeld_coefficient_mJ_per_K2_per_mol_of_atoms": 1.42, "density_g_per_cm3": 4.31, "volume_Å3_per_atom": 18.66, "magnetic_order": "ferromagnetic", "kind_of_order_is_decided_in_this_method": false, "net_moment_μB_per_formula_unit": 1.0, "dimensions_of_bonding": 3, "is_polar": false, "nearest_neighbours_Å": {"Ce–F": 2.15, "Na–F": 2.27, "Cs–F": 3.21}, "neighbours": {"Cs": "12 F at 3.21 Å [CsF₁₂ cuboctahedron]", "Na": "6 F (4 at 2.27 and 2 at 2.38 Å) [NaF₆ octahedron]", "Ce": "6 F at 2.15 Å [CeF₆ octahedron]", "F1": "2 Na at 2.27 Å (180° apart) and 4 Cs at 3.21 Å", "F2": "1 Ce at 2.15 Å, 1 Na at 2.38 Å and 4 Cs at 3.21 Å"}, "shortest_distances_of_other_pairs_Å": {"Cs–Na": 3.93, "Cs–Ce": 3.93}, "lowest_mixture_of_other_formulas": [{"formula": "Cs3CeF7", "space_group": "Cm", "share_of_atoms": 0.55, "formation_energy_eV_per_atom": -3.498, "structure_is_by_analogy": true}, {"formula": "NaF", "space_group": "Fm-3m", "share_of_atoms": 0.3, "formation_energy_eV_per_atom": -2.951, "structure_is_from": "the Materials Project"}, {"formula": "CsF2", "space_group": "I4/mmm", "share_of_atoms": 0.15, "formation_energy_eV_per_atom": -2.049, "structure_is_from": "Alexandria"}], "energy_above_that_mixture_meV_per_atom": 61}, "notes_on_the_results": {"notes": ["Through its 6 F, Na shares corners with 4 Na (Na–F–Na 180°) and 2 Ce. Through its 6 F, Ce shares corners with 6 Na. That count leaves out Cs.", "The magnetic order is undecided, since the lowest states are too close to rank with confidence.", "A distortion to a lower symmetry strains the crystal by up to 0.6% and shifts atoms by up to 0.06 Å, which is averaged out in the structure that is given.", "Its Fermi level lies less than 0.1 eV below a gap of about 1.4 eV, with 1 hole between them for every 20 atoms."]}, "run_times": {"relaxation_and_ground_state": ["The learned potential PET-MAD, first guess at the structure, which DFT may not use (20 atoms): 16 s on 4 vCPUs (AMD EPYC).", "r²SCAN single point, 8 runs (20 atoms): from 10 s (4×4×4 k-mesh, light settings) to 52 s (4×4×4 k-mesh, spin-polarised, light settings) on 4 vCPUs, summing to 3.3 min.", "r²SCAN single point, 7 runs (spin-polarised): from 13 s (20 atoms, 7×7×7 k-mesh) to 48 s (20 atoms, 4×4×4 k-mesh, light settings) on 16 vCPUs (Intel Xeon), summing to 3.0 min.", "r²SCAN relaxation, 8 runs (20 atoms, spin-polarised): from 17 s to 64 s (both of those: 5×5×5 k-mesh, 5 steps) on 16 vCPUs (Intel Xeon), summing to 5.3 min.", "r²SCAN single point with band energies, 2 runs (20 atoms, 256 k-points, spin-polarised): 31 s (bands at 12 k-points) and 87 s (bands at 80 k-points) on 16 vCPUs (Intel Xeon).", "Together these used 3.0 vCPU-hours."]}}